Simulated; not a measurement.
{"material": "amorphous Si₅₁B₂₅Zr₁₇Ca₇ oxynitride with 26% N", "family": "silicate glasses and oxynitrides", "design": {"base": "Si", "second": "Ca", "second_percent": 7, "third": "Zr", "third_percent": 17, "fourth": "B", "fourth_percent": 25, "nitrogen": 26}, "nominal_atomic_percent": {"B": 9.63, "Ca": 2.7, "N": 15.99, "O": 45.51, "Si": 19.64, "Zr": 6.55}, "method": "The learned potential PET-MAD-S 1.6 cooled 6 melts of about 100 atoms (starting temperature 4000 to 4400 K) at 110 to 120 K/ps, with its pressure corrected to DFT's, to 45% of their starting temperature, and then to 300 K in a few ps. r²SCAN+rVV10 then relaxed each glass's atoms and volume at 0 K. Springs kept the hot anions from pairing. So fast a quench leaves more disorder than a real glass has, and the composition may really crystallise or unmix. VASP then calculated the cells in r²SCAN+rVV10 at one k-point, without spin. A cell counts as relaxed if no force is over 0.15 eV/Å. A learned potential proposes how the ions follow a strain or a field, and directions in which it slides are pinned. That can leave one cell's modulus a fifth too high. The moduli are Voigt's averages, an upper bound. Neighbours are counted within 1.32 times the cation's usual distance to its three nearest anions, and their means are over the cations. The mean bond length averages each kind of bond's median. The formation energy is from the elements' crystals and molecules, whose runs had their own cutoff and k-meshes, with no correction. The electrons' responses are plain r²SCAN's. The spectrum is of independent electrons on a finer mesh, with the empty bands raised by HSE06's shift. Tauc's line is fitted where α is 30,000 to 200,000 per cm, and no gap is given where it ends well below the cells' lowest transitions. The index is at 633 nm, from ε∞ in a finite field, with that spectrum's dispersion.", "check_against_measurements": {"summary": "Against measurements on dense films and bulk glasses of oxides and oxynitrides, this method's mean error, and its root-mean-square error in a change, were: density 1% low and 5% (45 cases); Young's modulus 18% low and 21% (29 cases); index 1% high and 3% (34 cases); dielectric constant κ 3% low and 37% (76 cases); Tauc gap 13% low and 23% (31 cases, and 1 with no value). Over amorphous materials of all sorts, they were 1% high and 2% for 50 bond lengths, and 1% high and 13% for 53 coordination numbers. No formation energy or thermal conductivity was compared.", "properties": {"density": {"bar": "met", "least_change_taken_as_resolved": "12%"}, "Young's modulus": {"bar": "missed, with an error in a change of 21% (23% among films), against a bar of 11% and 64% for predicting no change", "least_change_taken_as_resolved": "26%"}, "refractive index": {"bar": "missed, with an error in a change of 4.1% among films, against a bar of 3.5% and 19% for predicting no change", "least_change_taken_as_resolved": "7%"}, "dielectric constant κ": {"bar": "missed, with an error in a change of 37% (45% among films), against a bar of 15% and 90% for predicting no change", "least_change_taken_as_resolved": "57%"}, "Tauc gap": {"bar": "missed, with an error in a change of 23%, against a bar of 9% and 39% for predicting no change", "least_change_taken_as_resolved": "26%"}, "mean bond length": {"bar": "missed, with an error in a change of 2.7% among films, against a bar of 2% and 22% for predicting no change", "least_change_taken_as_resolved": "4%"}, "mean coordination number": {"bar": "missed, with an error in a change of 13% (15% among films), against a bar of 10% and 69% for predicting no change", "least_change_taken_as_resolved": "17%"}}}, "caution": "Some of these results are doubtful; see the notes after them.", "density_g_per_cm3": {"mean": 2.955, "standard_error": 0.049, "cells": 6}, "youngs_modulus_gpa": {"mean": 84.367, "standard_error": 4.754, "cells": 6}, "refractive_index": {"mean": 1.764, "standard_error": 0.016, "cells": 4}, "static_dielectric_constant": {"mean": 7.384, "standard_error": 0.148, "cells": 4}, "tauc_gap_ev": {"mean": 4.344, "standard_error": 0.129, "cells": 4}, "mean_coordination": {"mean": 4.117, "standard_error": 0.03, "cells": 6}, "mean_bond_length_angstrom": {"mean": 1.791, "standard_error": 0.013, "cells": 6}, "formation_energy_ev_per_atom": {"mean": -2.466, "standard_error": 0.009, "cells": 6}, "reuss_lower_bound_on_youngs_modulus_gpa": 76.186, "neighbours": {"B": {"N": {"number": 1.241, "median_distance_angstrom": 1.439}, "O": {"number": 1.655, "median_distance_angstrom": 1.383}}, "Ca": {"N": {"number": 1.5, "median_distance_angstrom": 2.422}, "O": {"number": 4.375, "median_distance_angstrom": 2.427}}, "N": {"B": {"number": 0.75, "median_distance_angstrom": 1.439}, "Ca": {"number": 0.25, "median_distance_angstrom": 2.422}, "Si": {"number": 1.469, "median_distance_angstrom": 1.707}, "Zr": {"number": 0.573, "median_distance_angstrom": 2.159}}, "O": {"B": {"number": 0.352, "median_distance_angstrom": 1.383}, "Ca": {"number": 0.256, "median_distance_angstrom": 2.427}, "Si": {"number": 1.212, "median_distance_angstrom": 1.635}, "Zr": {"number": 0.593, "median_distance_angstrom": 2.091}}, "Si": {"N": {"number": 1.195, "median_distance_angstrom": 1.707}, "O": {"number": 2.805, "median_distance_angstrom": 1.635}}, "Zr": {"N": {"number": 1.41, "median_distance_angstrom": 2.159}, "O": {"number": 4.154, "median_distance_angstrom": 2.091}}}, "spectrum": {"note": "Near and below the gap it includes the defect states that so fast a quench leaves.", "photon_energy_ev": [3.3, 3.8, 4.3, 4.8, 5.3, 5.8, 6.3, 6.8, 7.3], "epsilon_2": [0.0, 0.003, 0.022, 0.126, 0.383, 0.541, 1.084, 1.313, 1.727]}, "notes_on_the_results": {"known_limit": "Over the 6 cells of amorphous Si₅₁B₂₅Zr₁₇Ca₇ oxynitride with 26% N, 8 of the 58 B atoms have only two neighbours. The learned potential's fast quench often leaves such atoms, so boron's coordination here, and the properties that depend on it, needn't be a real glass's.", "remarks": ["HSE06's highest filled and lowest empty levels at Γ, which may be a defect's, lie 3.61, 3.72, 4.87, 3.90 eV apart in the cells. It puts the six levels on each side of the gap 1.02 eV further apart, on average, than r²SCAN does.", "Tauc's line is fitted to the cells' mean r²SCAN spectrum of independent electrons, raised by that much, where α is 30,000 to 200,000 cm⁻¹. α first reaches 10,000 cm⁻¹ at 4.60 eV and 100,000 cm⁻¹ at 6.00 eV.", "The cells' own indices are 1.755, 1.788, 1.723, 1.791, and those cells' mean density is 2.970 g/cm³."]}, "run_times": ["melt and quench on the learned potential PET-MAD-S 1.6 (with VASP's single points, to correct its pressure), 6 runs (96 to 102 atoms): 5,821 to 9,539 s each on 4 vCPUs (AMD EPYC).", "r²SCAN+rVV10 relaxation in VASP, 6 runs (96 to 102 atoms): 322 to 1,613 s each on 16 vCPUs (AMD EPYC, Intel Xeon).", "r²SCAN response to a field in VASP, 4 runs (96 to 101 atoms): 1,048 to 1,627 s each on 16 vCPUs (AMD EPYC).", "r²SCAN response to a field in VASP (again, by damped steps, as the Born charges had missed their sum rule), 2 runs (99 to 101 atoms): 2,214 to 2,622 s each on 16 vCPUs (AMD EPYC).", "r²SCAN+rVV10 force constants in VASP, 4 runs (96 to 101 atoms): 455 to 921 s each on 16 vCPUs (AMD EPYC).", "r²SCAN+rVV10 elastic constants in VASP, 6 runs (96 to 102 atoms): 820 to 1,404 s each on 16 vCPUs (AMD EPYC, Intel Xeon).", "HSE06 levels in VASP, 4 runs (96 to 101 atoms): 164 to 204 s each on 16 vCPUs (AMD EPYC).", "r²SCAN optical spectrum in VASP, 4 runs (96 to 101 atoms): 572 to 901 s each on 16 vCPUs (AMD EPYC, Intel Xeon)."]}